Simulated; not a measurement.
{"formula": "La3CuO6", "space_group": "P2/m", "property": "magnetic ground state among collinear orders", "method": {"name": "r²SCAN", "program": "dft", "known_error": "On insulators without a U in our tests, it told rightly whether a magnet has a net moment or is an antiferromagnet in 124 of 135, missed measured ordered moments by 0.4 μB on average, and gave an order to 9 of 22 that really have none."}, "notes": ["In our tests on oxides and fluorides of Cu or Ag that is beyond divalent, the gap in r²SCAN was typically 45 to 65% narrower than HSE06's, which may itself be too wide."], "structure": {"cell": {"a": 3.983, "b": 5.605, "c": 6.849, "beta": 103.64}, "sites": [["La", "1a", 0, 0, 0], ["La", "2n", 0.3857, 0.5, 0.7191], ["Cu", "1c", 0, 0, 0.5], ["O", "2j", 0.5, 0.2546, 0], ["O", "4o", 0.1296, 0.237, 0.3439]], "relaxed_in": "r²SCAN", "starting_structure": "a calculated one, made by putting other elements into a structure from the Materials Project or the Crystallography Open Database and relaxing it with the learned potential PET-OMat"}, "values": {"magnetic_order": "none", "kind_of_order_is_decided_in_this_method": true, "net_moment_μB_per_formula_unit": 0.0}, "ground_state": {"method": "r²SCAN", "program": "dft", "energy_above_hull_meV_per_atom": 2}, "notes_on_the_results": {"notes": ["The crystal's relaxation began in space group P-1 with 10 atoms in the primitive cell, and ended within 0.03 Å of the higher symmetry of space group P2/m.", "No moments survive from a start with parallel spins."]}}